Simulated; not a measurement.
{"formula": "V6ReOs", "space_group": "P4/mmm", "property": "plasma frequency and Fermi velocity", "method": {"name": "r²SCAN", "program": "The DFT code and BoltzTraP2 26.3.1", "known_error": "In our tests on 28 metals, its plasma frequencies missed the measured ones by 13% in the median and were mostly too high, most of all in the magnets Fe and FeSn, at 1.7 and 2.6 times the measured."}, "notes": ["BoltzTraP2 interpolated the bands from 450 irreducible k-points. The sums over the Fermi surface are at 300 K, without spin–orbit coupling. The plasma frequency is Drude's, unscreened. All electrons are taken to have one mean free path λ, which isn't calculated. Correlations that make electrons heavier are left out."], "structure": {"cell": {"a": 4.225, "c": 5.981}, "sites": [["V", "1a", 0, 0, 0], ["V", "1d", 0.5, 0.5, 0.5], ["V", "4i", 0, 0.5, 0.2496], ["Re", "1b", 0, 0, 0.5], ["Os", "1c", 0.5, 0.5, 0]], "relaxed_in": "r²SCAN", "starting_structure": "a calculated one from the Open Quantum Materials Database"}, "values": {"plasma_frequency_eV": 6.25, "rms_fermi_velocity_1e5_m_per_s": 5.77, "resistivity_times_mean_free_path_1e-16_ohm_m2": 7.84, "lowest_plasma_frequency_eV": 6.16, "highest_plasma_frequency_eV": 6.44, "resistivity_times_mean_free_path_along_best_axis_1e-16_ohm_m2": 7.61, "resistivity_times_mean_free_path_along_worst_axis_1e-16_ohm_m2": 7.96}, "ground_state": {"method": "r²SCAN", "program": "dft", "energy_above_hull_meV_per_atom": 5, "magnetic_order": "none"}, "notes_on_the_results": {"notes": ["The plasma frequency is 6.16 eV in the ab plane and 6.44 along c, with a root mean square of 6.25. On their own k-mesh, these sums have 0.60 states per eV and atom at the Fermi level.", "The resistivity times λ is 7.96 × 10⁻¹⁶ Ω m² in the ab plane and 7.61 along c, with a harmonic mean of 7.84."]}, "run_times": {"this_property": ["r²SCAN single point with band energies, 2 runs (8 atoms, 392 k-points): 13 s (bands at 75 k-points) and 17 s (bands at 189 k-points) on 4 vCPUs (Intel Xeon).", "r²SCAN single point with band energies, 3 runs (8 atoms, 392 k-points): from 13 s (bands at 320 k-points) to 15 s (bands at 450 k-points) on 16 vCPUs (Intel Xeon), summing to 41 s.", "BoltzTraP2, band interpolation and Boltzmann transport, 3 runs (8 atoms, 9 bands): from 9 s (75 irreducible k-points) to 13 s (450 irreducible k-points) on 4 vCPUs (Intel Xeon), summing to 31 s.", "Together these used 15 vCPU-minutes."]}}